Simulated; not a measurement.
{"formula": "KPtPaSe3", "space_group": "Cmcm", "property": "Bader charges", "method": {"name": "r²SCAN+rVV10, with Bader's analysis of the density", "program": "our DFT code", "known_error": "In our tests on over 100 crystals, our DFT code's and VASP's mean charges of an element differed by 0.01 e in the median, and by about 0.3 e at most, in perchlorates, where our DFT code's match a calculation with all the electrons."}, "notes": ["Sites are numbered by element in the order of the structure's list, and are given only where an element's atoms differ by 0.05 e or more.", "A Bader charge is not an oxidation state: in a salt it's usually smaller, and in an alloy it also counts how the atoms share the space.", "Our own script averages the atoms' charges, and gives any maximum of the density on a bond between two like atoms of a non-metal or metalloid to those atoms.", "The values leave out spin–orbit coupling.", "The remaining notes are on the crystal's structure and ground state.", "Few compounds of Pa have been made, so a missing competing phase is likelier than usual.", "The ground state's two gaps alone don't show whether spin–orbit coupling has inverted the bands.", "With spin–orbit coupling a gap in r²SCAN+rVV10 is usually too narrow, unless the bands are inverted, so it needn't be nearer the real one than the gap without."], "caution": "The crystal's structure or ground state is in some doubt; see the notes after the results.", "structure": {"cell": {"a": 4.045, "b": 14.624, "c": 10.287}, "sites": [["K", "4c", 0, 0.2474, 0.25], ["Pt", "4c", 0, 0.5284, 0.25], ["Pa", "4a", 0, 0, 0], ["Se", "4c", 0, 0.9229, 0.25], ["Se", "8f", 0, 0.368, 0.5535]], "relaxed_in": "r²SCAN+rVV10", "starting_structure": "a calculated one from the Alexandria database"}, "values": {"mean_charges_e": {"K": 0.81, "Pt": -0.47, "Pa": 2.07, "Se": -0.81}, "charges_of_unlike_sites_e": {"Se1": -0.69, "Se2": -0.86}, "mean_basin_volumes_Å3": {"K": 20.2, "Pt": 22.7, "Pa": 19.4, "Se": 29.9}}, "ground_state": {"method": "r²SCAN+rVV10", "program": "our DFT code", "energy_above_hull_meV_per_atom": 11, "magnetic_order": "none"}, "notes_on_the_results": {"notes": ["The remaining notes are on the crystal's structure and ground state.", "In r²SCAN+rVV10, a gap as narrow as this crystal's is often half the real one, or less."]}, "run_times": {"this_property": ["Our DFT code, r²SCAN+rVV10 single point with Bader charges (12 atoms, 144 k-points): 1.7 min on 4 vCPUs (Intel Xeon)."]}}